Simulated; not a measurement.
{"formula": "Ba4P2O", "space_group": "Cmce", "property": "effective masses", "method": {"name": "r²SCAN+rVV10 without spin–orbit coupling or phonons, as the bare bands' conductivity masses, averaged over each edge's carriers at 300 K", "program": "The DFT code and BoltzTraP2 26.3.1", "known_error": "In our tests against HSE06 with spin–orbit coupling, r²SCAN's mean masses were 8% off for the electrons of 12 semiconductors and 13% off for the holes of nine, which were mostly too light."}, "notes": ["A carrier's mass is the harmonic mean over directions.", "The distance to the next band is the least at one k-point, among the states within 0.1 eV of the edge.", "Coordinates of k are in the reciprocal axes of the conventional cell.", "The remaining notes are on the crystal's structure and ground state.", "The gap in r²SCAN+rVV10 is typically 20 to 30% too narrow, by our tests."], "structure": {"cell": {"a": 7.13, "b": 16.552, "c": 7.447}, "sites": [["Ba", "8e", 0.25, 0.0178, 0.25], ["Ba", "8f", 0, 0.1763, 0.9414], ["P", "8f", 0, 0.1351, 0.5214], ["O", "4a", 0, 0, 0]], "relaxed_in": "r²SCAN+rVV10", "starting_structure": "a calculated one from the Materials Project"}, "values": {"electron_mass_mₑ": 0.46, "electron_masses_by_direction_mₑ": {"along a": 0.33, "along c": 0.35, "along b": 1.7}, "electron_density_of_states_mass_mₑ": 0.57, "effective_density_of_conduction_states_at_300_K_per_cm3": 1.1e+19, "conduction_bottom_at": "zone-boundary point k = (0, 1, 0)", "distance_to_the_next_conduction_band_eV": 0.35, "hole_mass_mₑ": 1.0, "hole_masses_by_direction_mₑ": {"along c": 0.77, "along a": 1.2, "along b": 1.2}, "hole_density_of_states_mass_mₑ": 2.0, "effective_density_of_valence_states_at_300_K_per_cm3": 7.3e+19, "valence_top_at": "zone-boundary point k = (0, 1, 0)", "distance_to_the_next_valence_band_eV": 0.06}, "ground_state": {"method": "r²SCAN+rVV10", "program": "dft", "energy_above_hull_meV_per_atom": 0, "magnetic_order": "none"}, "run_times": {"this_property": ["r²SCAN+rVV10 single point with band energies, 6 runs (14 atoms, 24 k-points): from 8 s (bands at 36 k-points) to 26 s (bands at 320 k-points) on 16 vCPUs (AMD EPYC), summing to 1.9 min.", "BoltzTraP2, band interpolation and Boltzmann transport (14 atoms, 8 bands, 712 irreducible k-points): 20 s on 4 vCPUs (Intel Xeon).", "Together these used 31 vCPU-minutes."]}}